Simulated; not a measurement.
{"formula": "Ni6Co3S8", "space_group": "Imm2", "property": "band gap", "method": {"name": "HSE06, without phonons or spin–orbit coupling", "program": "The DFT code, with its own PAW data", "known_error": "In our tests on 44 magnetic insulators of 3d metals, HSE06 missed the measured gap, mostly an edge of absorption, by 0.7 eV on average, and was usually too wide."}, "notes": ["HSE06 can open a false gap in a magnetic chalcogenide, pnictide or intermetallic compound of V, Cr, Fe, Co or Ni that is really a metal, or make a real gap far too wide: in one of our tests three times the measured one.", "The remaining notes are on the crystal's structure and ground state.", "r²SCAN can give a metal moments that are too large, or that the real one lacks, and can choose the wrong order."], "caution": "Some of these results are doubtful; see the notes after them.", "values": {"band_gap_eV": 0.47, "gap_type": null, "least_direct_gap_eV": null}, "structure": {"cell": {"a": 7.028, "b": 7.025, "c": 9.96}, "sites": [["Ni", "4c", 0.2541, 0, -0.0008], ["Ni", "4d", 0, 0.2534, 0.2523], ["Ni", "4d", 0, 0.2539, 1], ["Co", "2a", 0, 0, 0.6307], ["Co", "4c", 0.251, 0, 0.2516], ["S", "2a", 0, 0, 0.3847], ["S", "2a", 0, 0, 0.8681], ["S", "2b", 0, 0.5, 0.3754], ["S", "2b", 0, 0.5, 0.8724], ["S", "8e", 0.2394, 0.2426, 0.6279]], "relaxed_in": "r²SCAN", "starting_structure": "a calculated one from the Materials Project"}, "ground_state": {"method": "r²SCAN", "program": "dft", "energy_above_hull_meV_per_atom": 22, "band_gap_eV": 0.0, "magnetic_order": "ferrimagnetic", "kind_of_order_is_decided_in_this_method": false}, "notes_on_the_results": {"notes": ["By itself the majority spin has a gap of 0.49 eV, and the minority spin one of 1.03.", "The band edges were sought over the whole zone, but the least direct gap wasn't.", "HSE06's state is the lowest that the DFT code found in a search among other orbitals, spin states and valences, in the ground state's cell and magnetic order.", "It lies 34 meV per atom below the state that HSE06 reaches without a search, which has no gap.", "Atoms of S whose moments are alike in size in r²SCAN, at about 0.01 μB, have from 0.05 to 0.29 μB in it.", "Its electrons have less symmetry than the structure, which wasn't relaxed in that state.", "A distortion would probably widen the gap.", "The DFT code warns that a still lower state of the electrons may exist.", "The search can miss a lower state, and doesn't try orders of the charges or orbitals that need a larger cell.", "The gap is from a k-mesh of 64 points, and changes by under 1% on one of 216.", "The moments change markedly in HSE06: one on Co is 2.30 μB, against 1.01 μB in r²SCAN.", "The remaining notes are on the crystal's structure and ground state.", "The magnetic order is undecided, since most of the net moment is that of Co spins, alone or in chains or layers, on which the other spins' couplings largely cancel, and no order was obtained that differs only in that these alternate."]}, "run_times": {"this_property": ["HSE06 single point (17 atoms, 4×4×4 k-mesh, spin-polarised): 4.4 min on 16 vCPUs (Intel Xeon).", "HSE06 search for a lower state of the electrons (17 atoms, 4×4×4 k-mesh, spin-polarised): 53 min on 16 vCPUs (Intel Xeon).", "HSE06 single point with a search for the band edges (17 atoms, 4×4×4 k-mesh, spin-polarised): 66 s on 16 vCPUs (Intel Xeon).", "HSE06 single point with a search for the band edges, on a denser k-mesh (17 atoms, 6×6×6 k-mesh, spin-polarised): 6.5 min on 16 vCPUs (Intel Xeon).", "Together these used 17 vCPU-hours."]}}